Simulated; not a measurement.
{"formula": "Y2B5", "space_group": "P2_1/c", "property": "core-level shift in X-ray photoemission", "of": {"line": "B 1s", "reference": "ZrB₂, in space group 191"}, "method": {"name": "r²SCAN without spin–orbit coupling, with a core electron lifted to the Fermi level on one atom in a supercell of 56 atoms, and the valence electrons relaxed (ΔSCF). Our own script subtracts the reference crystal's result", "program": "VASP 6.6.1", "known_error": "In our tests on 43 lines of metals it missed the measured shifts by 0.3 eV on average, and Pd's and Pt's in intermetallics were about 0.6 too high."}, "notes": ["The sites of B are numbered as the structure lists them, and a value without a site is the mean over its atoms.", "A positive shift is a higher binding energy than the reference's. The initial-state part is from the level's depth in the ground state, and the screening part is positive where the hole is screened less well than in the reference. Satellites, vibrations and surfaces are left out.", "The level's depth is from the crystal's own cell, and the screening part from two runs of the supercell with the same settings, with the hole and without. There the hole's atom is a species of its own, and the others may have softer PAW files.", "The reference was calculated at its measured structure."], "values": {"binding_energy_from_the_fermi_level_eV": 187.24, "binding_energy_shift_eV": -0.66, "initial_state_part_eV": -0.66, "screening_part_eV": -0.01, "binding_energy_from_the_fermi_level_by_site_eV": {"B1": 186.63, "B2": 187.48, "B3": 187.5, "B4": 187.53, "B5": 187.03}, "binding_energy_shift_by_site_eV": {"B1": -1.27, "B2": -0.42, "B3": -0.4, "B4": -0.37, "B5": -0.87}, "initial_state_part_by_site_eV": {"B1": -0.92, "B2": -0.52, "B3": -0.5, "B4": -0.49, "B5": -0.85}, "screening_part_by_site_eV": {"B1": -0.34, "B2": 0.1, "B3": 0.11, "B4": 0.13, "B5": -0.02}, "counted_from": "the Fermi level", "reference_counted_from": "the Fermi level"}, "structure": {"cell": {"a": 7.09, "b": 7.105, "c": 7.13, "beta": 103.27}, "sites": [["Y", "4e", 0.2312, 0.1922, 0.1255], ["Y", "4e", 0.2415, 0.6853, 0.2532], ["B", "4e", 0.0742, 0.5103, 0.9248], ["B", "4e", 0.3141, 0.5018, 0.9592], ["B", "4e", 0.4964, 0.1733, 0.4605], ["B", "4e", 0.4965, 0.5383, 0.8262], ["B", "4e", 0.5015, 0.0898, 0.9105]], "relaxed_in": "r²SCAN", "starting_structure": "a guess, made by putting other elements into another crystal's structure, and relaxing or resizing it with learned potentials"}, "ground_state": {"method": "r²SCAN", "program": "our DFT code", "energy_above_hull_meV_per_atom": 0, "magnetic_order": "none"}, "run_times": {"this_property": ["VASP, r²SCAN ground state with its core levels, 2 runs: 29 s (3 atoms, 8,379 k-points) and 6.2 min (28 atoms, 240 k-points) on 16 vCPUs (AMD EPYC).", "VASP, r²SCAN ΔSCF core-level binding energy from a ground state and a core-hole run, 6 runs: from 12 min (56 atoms, 36 k-points) to 12 min (81 atoms, 48 k-points) on 16 vCPUs (AMD EPYC), summing to 71 min.", "Together these used 21 vCPU-hours.", "Its runs, timed or not, include those on its reference."]}}